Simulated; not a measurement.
{"formula": "YRuIn", "space_group": "P2_1/m", "property": "plasma frequency and Fermi velocity", "method": {"name": "r²SCAN", "program": "The DFT code and BoltzTraP2 26.3.1", "known_error": "In our tests on 28 metals, its plasma frequencies missed the measured ones by 13% in the median and were mostly too high, most of all in the magnets Fe and FeSn, at 1.7 and 2.6 times the measured."}, "notes": ["BoltzTraP2 interpolated the bands from 1140 irreducible k-points. The sums over the Fermi surface are at 300 K, without spin–orbit coupling. The plasma frequency is Drude's, unscreened. All electrons are taken to have one mean free path λ, which isn't calculated. Correlations that make electrons heavier are left out."], "structure": {"cell": {"a": 7.27, "b": 4.109, "c": 12.714, "beta": 92.06}, "sites": [["Y", "2e", 0.0386, 0.25, 0.1189], ["Y", "2e", 0.1559, 0.25, 0.4157], ["Y", "2e", 0.5428, 0.25, 0.2139], ["Ru", "2e", 0.2499, 0.25, 0.9083], ["Ru", "2e", 0.7461, 0.25, 0.422], ["Ru", "2e", 0.7595, 0.25, 0.7545], ["In", "2e", 0.1235, 0.25, 0.7007], ["In", "2e", 0.5053, 0.25, 0.5907], ["In", "2e", 0.643, 0.25, 0.9594]], "relaxed_in": "r²SCAN", "starting_structure": "a calculated one from the Alexandria database"}, "values": {"plasma_frequency_eV": 2.71, "rms_fermi_velocity_1e5_m_per_s": 3.03, "resistivity_times_mean_free_path_1e-16_ohm_m2": 22.1, "lowest_plasma_frequency_eV": 2.35, "highest_plasma_frequency_eV": 3.06, "resistivity_times_mean_free_path_along_best_axis_1e-16_ohm_m2": 17.1, "resistivity_times_mean_free_path_along_worst_axis_1e-16_ohm_m2": 29.1}, "ground_state": {"method": "r²SCAN", "program": "dft", "energy_above_hull_meV_per_atom": 61, "magnetic_order": "none"}, "notes_on_the_results": {"notes": ["The plasma frequency is 3.06 eV along b, 2.66 at 14° from [10−1] and 2.35 at 17° from [101], with a root mean square of 2.71. On their own k-mesh, these sums have 0.64 states per eV and atom at the Fermi level.", "The resistivity times λ is 17.1 × 10⁻¹⁶ Ω m² along b, 23.4 at 7° from [10−1] and 29.1 at 24° from [101], with a harmonic mean of 22.1."]}, "run_times": {"this_property": ["r²SCAN single point with band energies, 8 runs (18 atoms, 120 k-points): from 36 s (bands at 64 k-points) to 2.5 min (bands at 570 k-points) on 16 vCPUs (Intel Xeon), summing to 10 min.", "BoltzTraP2, band interpolation and Boltzmann transport, 4 runs (18 atoms, 12 bands): from 3 s (64 irreducible k-points) to 7 s (1,140 irreducible k-points) on 4 vCPUs (Intel Xeon), summing to 16 s.", "Together these used 2.7 vCPU-hours."]}}